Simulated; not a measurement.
{"formula": "V3Sb2", "space_group": "C2/m", "property": "magnetic ordering temperature, exchange couplings and magnons", "method": {"name": "r²SCAN linear response, with a classical Monte Carlo", "program": "The DFT code and UppASD 6.0.2"}, "notes": ["These values belong to the calculated collinear order, which may well not be the real one, and another order would have others.", "The spins are turned slightly, with all the electrons free to relax, and the energy is mapped on E = −Σ J e·e over pairs of unit vectors, so a positive J favours parallel spins.", "The Curie–Weiss temperature is much rougher than an ordering temperature, and can have the wrong sign where couplings compete.", "A coupling's neighbours are the number of such pairs that an atom of its first site has, on average.", "An element's sites are numbered as they come in the structure.", "The values leave out spin–orbit coupling.", "The remaining notes are on the crystal's structure and ground state.", "A non-collinear magnetic order, of which none was calculated, may be lower.", "r²SCAN can give a metal moments that are too large, or that the real one lacks, and can choose the wrong order.", "r²SCAN's large moments on V made several metals' volumes over 5% too large in our tests."], "caution": "Some of these results are doubtful; see the notes after them.", "structure": {"cell": {"a": 9.501, "b": 5.849, "c": 7.317, "beta": 112.96}, "sites": [["V", "4i", 0.0916, 0, 0.3485], ["V", "8j", 0.1464, 0.2471, 0.6768], ["Sb", "4i", 0.1646, 0, 0.0071], ["Sb", "4i", 0.393, 0, 0.6665]], "relaxed_in": "r²SCAN", "starting_structure": "a calculated one from the Materials Project"}, "values": {"curie_temperature_K": 627, "mean_field_temperature_K": 1340, "curie_weiss_temperature_K": -1630, "model_keeps_the_order": true, "magnon_bandwidth_meV": 693, "spin_wave_stiffness_meV_Å2": 730, "exchange_stiffness_pJ_per_m": 6.0, "mean_spins_with_what_they_induce_μB": {"V2": 1.71, "V1": 1.5}, "chief_couplings": [{"pair": "V2–V1", "distance_Å": 2.63, "neighbours": 1, "spins": "opposed", "J_meV": -116.9}, {"pair": "V2–V1", "distance_Å": 2.67, "neighbours": 1, "spins": "opposed", "J_meV": -112.9}, {"pair": "V2–V1", "distance_Å": 2.96, "neighbours": 1, "spins": "opposed", "J_meV": -47.6}, {"pair": "V2–V2", "distance_Å": 2.89, "neighbours": 1, "spins": "parallel", "J_meV": -54.8}, {"pair": "V2–V2", "distance_Å": 2.96, "neighbours": 1, "spins": "parallel", "J_meV": -35.7}, {"pair": "V2–V2", "distance_Å": 2.96, "neighbours": 1, "spins": "parallel", "J_meV": -20.7}, {"pair": "V2–V2", "distance_Å": 4.19, "neighbours": 1, "spins": "parallel", "J_meV": 19.7}, {"pair": "V2–V2", "distance_Å": 4.36, "neighbours": 1, "spins": "parallel", "J_meV": 16.3}, {"pair": "V1–V1", "distance_Å": 3.31, "neighbours": 1, "spins": "parallel", "J_meV": -37.0}]}, "measured": ["Measurements find no magnetic order, down to 1.8 K, from the magnetic susceptibility, on a polycrystal, for the crystal whose published structure has space group R-3m (Wang et al., arXiv:2110.13528, 2021)."], "ground_state": {"method": "r²SCAN", "program": "dft", "energy_above_hull_meV_per_atom": 36, "magnetic_order": "ferrimagnetic", "kind_of_order_is_decided_in_this_method": null}, "notes_on_the_results": {"notes": ["In this calculation it is a metal.", "All of one atom's couplings add up to: V2 +204, V1 +535 meV. In such a sum each counts as positive where it favours this order. The model fades them out between 12 and 24 Å, and each sum is of the faded ones, though the chief couplings are given whole. In the model, parallel spins lie 375 meV per spin above this order, with the structure held.", "In the model this order is stable against every small turn, so no spiral, canting or other order lies lower.", "Couplings that oppose this order cancel 35% of those that favour it. The Monte Carlo's figure is sensitive to errors in that share. In a ferrimagnet the Curie–Weiss temperature describes only the susceptibility far above the transition, and says little about the transition itself.", "The magnons are from linear spin-wave theory without anisotropy. Their stiffness is the geometric mean of three principal values that run from 240 to 2200 meV Å². The higher magnons would be broadened by the electrons' spin flips.", "The response is on a k-mesh of 486 points, with a smearing of 0.1 eV.", "A metal's distant couplings converge slowly. In our test on 142 metals of up to 16 atoms, by the force theorem, a k-mesh 1.5 times as fine, with the couplings faded out by 36 Å, changed the mean-field temperature by a median 1%. It changed those stiffnesses and magnon speeds that we would give as values by a median 3%, and one in ten by over 14%, and it reversed the order's stability against small turns in 9 of the metals.", "The remaining notes are on the crystal's structure and ground state.", "Whether the kind of order is decided isn't given, since it didn't pass our checks.", "The crystal's relaxation began in space group R-3m with 10 atoms in the primitive cell, and didn't keep that symmetry.", "Learned potentials relaxed some other structures of this formula and put them higher, and DFT didn't calculate them, so one may still be lower."]}, "run_times": {"this_property": ["r²SCAN single point (10 atoms, 80 k-points, spin-polarised, light settings): 23 s on 4 vCPUs (AMD EPYC).", "r²SCAN single point with exchange couplings (10 atoms, 486 k-points, spin-polarised): 24 min on 8 vCPUs (Intel Xeon).", "UppASD, classical Heisenberg Monte Carlo temperature scan with the model's ground state and spin waves (6 spins and 5,584 couplings per cell, supercells of some thousands of spins): 7.8 min on 4 vCPUs (AMD EPYC).", "Together these used 3.7 vCPU-hours."]}}